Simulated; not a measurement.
{"formula": "SiSe2", "space_group": "Ibam", "property": "the band gap in LAK, TASK, mTASK or HLE17, semilocal stand-ins for a hybrid", "method": {"name": "a meta-GGA made for gaps, starting from the crystal as relaxed in r²SCAN+rVV10", "program": "VASP 6.6.1", "settings": {"functional": "HLE17"}, "run_in": "HLE17", "in_general": "Each meta-GGA is self-consistent on the ground state's structure and magnetic order, without spin–orbit coupling. In our tests against measured gaps, mean errors for s–p semiconductors and wide-gap insulators were: TASK +0.1 and −0.5 eV, mTASK +0.4 and +0.5, LAK −0.2 and −2.4, HLE17 −0.3 and −1.7, and r²SCAN −0.6 and −2.5. All were low for oxides with empty d shells, and TASK averaged −0.7 in oxides and fluorides. VASP gives the levels, and our own scripts find the band edges. Any check in GPAW calls Libxc through a wrapper of our own for LAK and HLE17, and makes some of its PAW files afresh.", "caveats": ["HLE17's authors scaled its exchange and correlation empirically, partly to match semiconductors' measured band gaps, and this crystal may have been among those used."]}, "structure": {"cell": {"a": 5.999, "b": 9.57, "c": 5.849}, "sites": [["Si", "4a", 0, 0, 0.25], ["Se", "8j", 0.2146, 0.1244, 0]], "relaxed_in": "r²SCAN+rVV10", "starting_structure": "a measured one from the Crystallography Open Database"}, "values": {"band_gap_in_HLE17_in_eV": 2.17, "excess_of_the_least_direct_gap_over_the_band_gap_in_HLE17_in_eV": 0.16}, "notes_on_the_results": {"notes": ["Band gap in HLE17, by VASP, on the structure that r²SCAN+rVV10 gave: 2.17 eV, indirect, from a point near k = (0.6, 0, 0) to the zone-boundary point k = (0, 1, 0). The least direct gap is 2.33 eV, at the zone-boundary point k = (0, 1, 0). Here k is in the reciprocal axes of the conventional cell.", "Band gap in r²SCAN+rVV10 itself, by our DFT code in the ground state: 2.01 eV, indirect, from a point near k = (0.6, 0, 0) to the zone-boundary point k = (0, 1, 0)."]}, "run_times": {"this_calculation": ["VASP, HLE17 ground state and band-edge search (6 atoms, 72 k-points): 85 s on 16 vCPUs (Intel Xeon)."]}}